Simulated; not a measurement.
{"formula": "ZnTaO3F", "space_group": "P-1", "property": "Seebeck coefficient against doping and temperature", "of": {"carriers": "electrons"}, "method": {"name": "Boltzmann equation at a constant relaxation time, on HSE06's bands with spin–orbit coupling, as our own script fitted them to its levels and r²SCAN's", "program": "The DFT code and BoltzTraP2 26.3.1", "known_error": "In our only tests with gaps over 1 eV in r²SCAN, on three oxides and TiCoSb, whose gaps reach 2.2 eV, it fell short of all 14 measured coefficients, typically by a third."}, "notes": ["BoltzTraP2 interpolated the bands from 401 k-points that symmetry leaves distinct, and misses further points near the edges by about 1 meV.", "Each mass is that of one parabolic band with as many electrons and the same conductivity or Seebeck coefficient.", "While one sign of carrier conducts, the coefficient depends on how the relaxation time changes with energy, and not on its length. The second set of values has scattering in proportion to the density of states, which in doped crystals missed measurements by more, nearly always falling short, and sometimes had the wrong sign.", "Doping only moves the Fermi level in the static crystal's bands, which is crude at 10²¹ per cm³. Phonon drag and polarons are left out, and whether the crystal can be so doped or so heated isn't calculated.", "The remaining notes are on the crystal's structure and ground state.", "In a wide-gap oxide of Ti, V, Nb, Ta, Mo or W, the gap in r²SCAN is typically 0 to 15% below the measured edge of absorption, by our tests."], "caution": "Some of these results are doubtful; see the notes after them.", "structure": {"cell": {"a": 3.788, "b": 6.655, "c": 6.503, "alpha": 69.05, "beta": 88.51, "gamma": 87.3}, "sites": [["Zn", "2i", 0.1253, 0.3488, 0.2076], ["Ta", "2i", 0.2494, 0.1603, 0.7856], ["O", "2i", 0.212, 0.384, 0.9021], ["O", "2i", 0.2431, 0.3097, 0.4955], ["O", "2i", 0.2504, 0.9191, 0.1417], ["F", "2i", 0.2679, 0.8665, 0.739]], "relaxed_in": "r²SCAN", "starting_structure": "a calculated one from the Open Quantum Materials Database"}, "values": {"net_doping_per_cm3": [1e+18, 1e+19, 1e+20, 1e+21], "seebeck_coefficient_microvolt_per_K": {"300 K": [-636, -439, -246, -80], "600 K": [-717, -519, -322, -135], "900 K": [-763, -564, -367, -176]}, "seebeck_coefficient_with_scattering_by_density_of_states_microvolt_per_K": {"300 K": [-579, -382, -195, -61], "600 K": [-672, -474, -279, -99], "900 K": [-718, -520, -323, -132]}, "seebeck_coefficient_by_axis_microvolt_per_K": {"best conducting": {"300 K": [-641, -443, -250, -85], "600 K": [-723, -525, -328, -141], "900 K": [-770, -571, -373, -182]}, "second": {"300 K": [-632, -434, -241, -68], "600 K": [-700, -501, -303, -107], "900 K": [-733, -535, -336, -138]}, "third": {"300 K": [-588, -390, -192, -8], "600 K": [-657, -458, -262, -96], "900 K": [-742, -545, -351, -196]}}, "conductivity_over_relaxation_time_1e18_per_ohm_m_s": {"300 K": [0.014, 0.14, 1.3, 12], "600 K": [0.012, 0.12, 1.1, 10], "900 K": [0.0099, 0.098, 0.98, 8.8]}, "conductivity_over_relaxation_time_by_axis_1e18_per_ohm_m_s": {"best conducting": {"300 K": [0.03, 0.3, 3.0, 28], "600 K": [0.027, 0.27, 2.7, 25], "900 K": [0.024, 0.24, 2.4, 22]}, "second": {"300 K": [0.0083, 0.083, 0.81, 6.6], "600 K": [0.0066, 0.066, 0.64, 5.2], "900 K": [0.005, 0.05, 0.49, 4.0]}, "third": {"300 K": [0.0019, 0.018, 0.17, 0.63], "600 K": [0.00099, 0.0099, 0.093, 0.53], "900 K": [0.00068, 0.0068, 0.066, 0.51]}}, "fermi_level_above_the_conduction_band_bottom_eV": {"300 K": [-0.13, -0.07, 0.0, 0.1], "600 K": [-0.31, -0.19, -0.07, 0.08], "900 K": [-0.52, -0.34, -0.16, 0.05]}, "conductivity_mass_in_electron_masses": {"300 K": [2.1, 2.1, 2.1, 2.4], "600 K": [2.4, 2.4, 2.5, 2.7], "900 K": [2.9, 2.9, 2.9, 3.2]}, "seebeck_mass_in_electron_masses": {"300 K": [3.0, 3.0, 3.0, 2.8], "600 K": [2.8, 2.8, 2.8, 2.6], "900 K": [2.7, 2.7, 2.7, 2.6]}, "highest_power_factor_over_relaxation_time_1e10_W_per_m_K2_s": {"300 K": 10, "600 K": 20, "900 K": 27}, "doping_at_that_power_factor_per_cm3": {"300 K": 3e+20, "600 K": 6e+20, "900 K": 1e+21}, "seebeck_coefficient_at_that_power_factor_microvolt_per_K": {"300 K": -152, "600 K": -170, "900 K": -176}, "gap_of_these_bands_eV": 6.0}, "ground_state": {"method": "r²SCAN", "program": "dft", "energy_above_hull_meV_per_atom": 33, "magnetic_order": "none"}, "notes_on_the_results": {"notes": ["The bands are r²SCAN's, corrected by a fit to HSE06's own levels at 62 k-points. Near the edges the fit misses a point that is left out of it by about 8 meV, on average.", "The bands have a gap of 6.00 eV, against a gap of 4.72 eV in r²SCAN with spin–orbit coupling.", "Within 0.3 eV of their bottom, the conduction bands have minima at the zone-boundary point k = (0, 0.5, 0.5) (one valley) and at Γ (one valley, 0.24 eV higher). Here k is in the reciprocal axes of the conventional cell. Near the valence band's top the fit misses one of HSE06's own levels by 48 meV. Valleys with a barrier of under 15 meV between them count as one.", "The values without an axis are for grains of all orientations side by side. In so low a symmetry the axes are the conductivity's principal ones, which are found anew at each doping and temperature. It can conduct under 5% as well along the third as it does at best, so the coefficient there is of little use.", "The highest power factor is sought among the dopings of 10¹⁷ to 10²¹ per cm³ that give the coefficient the carriers' own sign, and leave the Fermi level within 0.5 eV of the gap. At 900 K it is still rising at one of those limits."]}, "run_times": {"this_property": ["r²SCAN+SOC single point with band energies, 6 runs (12 atoms, 54 k-points): from 16 s (bands at 16 k-points) to 36 s (bands at 102 k-points) on 16 vCPUs, summing to 2.5 min.", "Gaussian-process model of a hybrid's correction to the bands, 4 runs: 2 to 4 s each on 4 vCPUs (AMD EPYC), summing to 11 s.", "HSE06+SOC single point with band energies, 3 runs (12 atoms, 30 k-points, light settings): from 87 s to 1.9 min (both of those: bands at 14 k-points) on 16 vCPUs (Intel Xeon), summing to 5.0 min.", "BoltzTraP2, band interpolation and Boltzmann transport (12 atoms, 12 bands, 401 irreducible k-points): 9 s on 4 vCPUs (AMD EPYC).", "BoltzTraP2, band interpolation and search for valleys (12 atoms, 12 bands, 401 irreducible k-points): 3 s on 4 vCPUs (AMD EPYC).", "Together these used 2.0 vCPU-hours."]}}